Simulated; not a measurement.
{"material": "amorphous Al₈₆La₈Y₆ oxynitride with 30% N", "family": "amorphous high-κ oxides", "design": {"base": "Al", "second": "Y", "second_percent": 6, "third": "La", "third_percent": 8, "fourth": null, "fourth_percent": 0, "nitrogen": 30}, "nominal_atomic_percent": {"Al": 37.32, "La": 3.47, "N": 16.98, "O": 39.62, "Y": 2.6}, "method": "One cell of this glass, which learned potentials quenched from the melt and DFT then relaxed. One cell's values scatter about the glass's. Springs kept the hot anions from pairing. So fast a quench leaves more disorder than a real glass has, and the composition may really crystallise or unmix. VASP then calculated the cells in r²SCAN+rVV10 at one k-point, without spin. A cell counts as relaxed if no force is over 0.15 eV/Å. A learned potential proposes how the ions follow a strain or a field, and directions in which it slides are pinned. That can leave one cell's modulus a fifth too high. The moduli are Voigt's averages, an upper bound. Neighbours are counted within 1.32 times the cation's usual distance to its three nearest anions, and their means are over the cations. The mean bond length averages each kind of bond's median. The formation energy is from the elements' crystals and molecules, whose runs had their own cutoff and k-meshes, with no correction. The electrons' responses are plain r²SCAN's. The spectrum is of independent electrons on a finer mesh, with the empty bands raised by HSE06's shift. Tauc's line is fitted where α is 30,000 to 200,000 per cm, and no gap is given where it ends well below the cells' lowest transitions. The index is at 633 nm, from ε∞ in a finite field, with that spectrum's dispersion.", "check_against_measurements": {"summary": "Against measurements on dense films and bulk glasses of oxides and oxynitrides, this method's mean error, and its root-mean-square error in a change, were: density 1% low and 5% (45 cases); Young's modulus 18% low and 21% (29 cases); index 1% high and 3% (34 cases); dielectric constant κ 3% low and 37% (76 cases); Tauc gap 13% low and 23% (31 cases, and 1 with no value). Over amorphous materials of all sorts, they were 1% high and 2% for 50 bond lengths, and 1% high and 13% for 53 coordination numbers. No formation energy or thermal conductivity was compared.", "properties": {"density": {"bar": "met", "least_change_taken_as_resolved": "12%"}, "Young's modulus": {"bar": "missed, with an error in a change of 21% (23% among films), against a bar of 11% and 64% for predicting no change", "least_change_taken_as_resolved": "26%"}, "refractive index": {"bar": "missed, with an error in a change of 4.1% among films, against a bar of 3.5% and 19% for predicting no change", "least_change_taken_as_resolved": "7%"}, "dielectric constant κ": {"bar": "missed, with an error in a change of 37% (45% among films), against a bar of 15% and 90% for predicting no change", "least_change_taken_as_resolved": "57%"}, "Tauc gap": {"bar": "missed, with an error in a change of 23%, against a bar of 9% and 39% for predicting no change", "least_change_taken_as_resolved": "26%"}, "mean bond length": {"bar": "missed, with an error in a change of 2.7% among films, against a bar of 2% and 22% for predicting no change", "least_change_taken_as_resolved": "4%"}, "mean coordination number": {"bar": "missed, with an error in a change of 13% (15% among films), against a bar of 10% and 69% for predicting no change", "least_change_taken_as_resolved": "17%"}}}, "atoms_in_the_cell": {"Al": 37, "La": 3, "N": 17, "O": 39, "Y": 3}, "density_g_per_cm3": 3.656, "youngs_modulus_gpa": 166.006, "mean_coordination": 4.698, "mean_bond_length_angstrom": 1.958, "formation_energy_ev_per_atom": -2.667, "static_dielectric_constant": 10.754, "refractive_index": 1.876, "tauc_gap_ev": 4.725, "bulk_modulus_gpa": 131.799, "shear_modulus_gpa": 64.34, "electronic_dielectric_constant": 3.436, "hse06_gap_between_levels_at_gamma_ev": 3.948, "failures": [], "structure_from_the_learned_potential": {"cubic_cell_side_angstrom": 10.501, "positions_angstrom": {"Al": [[7.774, 1.682, 6.275], [2.414, 5.94, 10.133], [6.316, 6.14, 3.825], [4.265, 4.461, 7.983], [4.249, 10.429, 5.369], [2.294, 2.708, 9.512], [3.827, 10.325, 2.539], [9.719, 4.175, 5.703], [5.626, 6.364, 8.962], [9.869, 6.22, 0.516], [1.731, 0.686, 5.033], [10.372, 7.288, 8.322], [7.773, 7.57, 10.431], [1.392, 0.714, 1.328], [4.947, 7.453, 1.354], [1.548, 4.676, 7.455], [3.203, 8.892, 0.31], [2.765, 2.846, 3.119], [6.725, 9.998, 1.175], [3.179, 7.524, 7.822], [8.477, 6.806, 5.543], [0.71, 7.203, 5.784], [1.399, 9.055, 3.315], [3.112, 2.719, 5.723], [8.001, 4.79, 9.053], [10.015, 2.327, 8.055], [1.151, 4.439, 1.473], [5.611, 7.623, 6.089], [8.924, 4.999, 3.028], [6.756, 9.708, 4.478], [9.625, 9.531, 5.607], [8.542, 7.973, 3.117], [9.303, 0.007, 2.737], [0.089, 2.298, 3.554], [6.341, 4.902, 1.201], [9.513, 9.94, 10.003], [6.631, 4.448, 6.31]], "La": [[3.25, 5.751, 4.471], [5.823, 2.319, 9.843], [9.068, 2.368, 0.703]], "N": [[5.593, 9.457, 6.005], [6.197, 6.586, 0.247], [6.22, 4.65, 8.128], [7.686, 9.377, 10.083], [9.598, 7.833, 6.51], [2.18, 9.527, 1.684], [7.14, 4.828, 2.875], [3.131, 4.331, 6.589], [1.614, 2.492, 4.598], [8.921, 6.42, 9.407], [7.626, 9.559, 2.741], [10.026, 0.214, 1.04], [3.813, 6.063, 8.799], [4.909, 9.349, 1.229], [3.128, 0.974, 6.347], [7.102, 7.632, 4.649], [8.096, 10.481, 5.651]], "O": [[9.293, 6.467, 3.944], [4.929, 6.682, 2.927], [1.117, 5.892, 8.7], [3.163, 1.447, 2.118], [9.181, 3.521, 8.942], [1.535, 7.846, 7.222], [6.29, 7.501, 7.773], [9.829, 3.89, 4.02], [0.591, 10.335, 6.092], [0.521, 5.333, 6.13], [9.771, 4.687, 1.483], [4.165, 3.131, 4.23], [7.021, 1.387, 7.88], [9.39, 2.583, 6.427], [9.898, 0.739, 8.735], [3.894, 2.987, 8.896], [0.102, 8.761, 9.265], [8.797, 7.292, 1.452], [6.793, 1.296, 1.19], [2.122, 4.135, 0.002], [7.372, 4.056, 0.047], [0.674, 0.453, 3.419], [9.918, 9.004, 3.804], [2.337, 4.526, 2.732], [3.377, 7.146, 0.626], [1.53, 7.514, 4.284], [1.164, 3.002, 8.098], [8.292, 5.151, 6.18], [5.247, 0.361, 3.806], [0.784, 2.61, 1.849], [6.78, 2.903, 5.466], [3.171, 8.917, 9.008], [3.885, 7.349, 6.229], [5.179, 3.599, 1.366], [1.055, 6.2, 0.824], [5.659, 5.612, 5.399], [1.943, 1.097, 10.06], [2.893, 9.895, 4.196], [8.92, 1.727, 3.104]], "Y": [[6.054, 2.547, 3.173], [7.066, 9.708, 7.694], [1.576, 10.233, 8.122]]}}, "structure_relaxed_by_dft": {"cubic_cell_side_angstrom": 10.493, "positions_angstrom": {"Al": [[7.772, 1.681, 6.261], [2.414, 5.934, 10.118], [6.314, 6.14, 3.825], [4.271, 4.456, 7.97], [4.245, 10.411, 5.37], [2.295, 2.701, 9.498], [3.813, 10.304, 2.539], [9.718, 4.173, 5.699], [5.622, 6.358, 8.954], [9.865, 6.221, 0.513], [1.725, 0.685, 5.035], [10.366, 7.286, 8.317], [7.764, 7.566, 10.423], [1.393, 0.721, 1.329], [4.94, 7.443, 1.351], [1.552, 4.677, 7.451], [3.187, 8.878, 0.321], [2.767, 2.843, 3.111], [6.712, 9.985, 1.174], [3.174, 7.521, 7.816], [8.467, 6.802, 5.541], [0.706, 7.206, 5.78], [1.388, 9.052, 3.315], [3.112, 2.708, 5.722], [7.997, 4.788, 9.053], [10.006, 2.324, 8.048], [1.153, 4.437, 1.464], [5.606, 7.614, 6.082], [8.933, 4.998, 3.026], [6.747, 9.699, 4.468], [9.619, 9.531, 5.597], [8.531, 7.966, 3.116], [9.292, 0.011, 2.746], [0.088, 2.296, 3.553], [6.335, 4.896, 1.207], [9.504, 9.932, 10.002], [6.628, 4.445, 6.305]], "La": [[3.24, 5.74, 4.471], [5.831, 2.311, 9.811], [9.056, 2.362, 0.706]], "N": [[5.6, 9.447, 5.996], [6.191, 6.577, 0.251], [6.219, 4.647, 8.13], [7.674, 9.371, 10.07], [9.582, 7.839, 6.515], [2.163, 9.511, 1.687], [7.144, 4.835, 2.875], [3.132, 4.33, 6.576], [1.623, 2.49, 4.595], [8.912, 6.422, 9.395], [7.62, 9.553, 2.737], [10.019, 0.214, 1.049], [3.809, 6.052, 8.788], [4.896, 9.335, 1.231], [3.119, 0.963, 6.357], [7.104, 7.635, 4.635], [8.093, 10.483, 5.624]], "O": [[9.294, 6.464, 3.95], [4.925, 6.684, 2.932], [1.118, 5.899, 8.686], [3.14, 1.431, 2.116], [9.167, 3.513, 8.94], [1.531, 7.857, 7.213], [6.292, 7.49, 7.767], [9.836, 3.891, 4.017], [0.583, 10.333, 6.095], [0.526, 5.339, 6.124], [9.773, 4.686, 1.483], [4.165, 3.121, 4.228], [7.031, 1.382, 7.875], [9.382, 2.584, 6.422], [9.883, 0.739, 8.736], [3.896, 2.982, 8.882], [0.099, 8.754, 9.267], [8.788, 7.287, 1.452], [6.786, 1.29, 1.177], [2.113, 4.129, 10.481], [7.373, 4.057, 0.058], [0.656, 0.456, 3.433], [9.91, 8.991, 3.804], [2.346, 4.52, 2.717], [3.377, 7.132, 0.621], [1.539, 7.513, 4.284], [1.161, 3.005, 8.093], [8.289, 5.146, 6.173], [5.235, 0.349, 3.793], [0.79, 2.606, 1.85], [6.776, 2.901, 5.464], [3.162, 8.911, 9.01], [3.878, 7.345, 6.224], [5.175, 3.593, 1.377], [1.059, 6.201, 0.817], [5.664, 5.623, 5.403], [1.934, 1.097, 10.051], [2.881, 9.895, 4.196], [8.899, 1.735, 3.105]], "Y": [[6.059, 2.531, 3.162], [7.084, 9.687, 7.682], [1.573, 10.224, 8.111]]}}, "run_times": ["melt and quench on the learned potential PET-MAD-S 1.6 (with VASP's single points, to correct its pressure), 6 runs (97 to 99 atoms): 5,073 to 7,346 s each on 4 vCPUs (AMD EPYC).", "r²SCAN+rVV10 relaxation in VASP, 6 runs (97 to 99 atoms): 281 to 926 s each on 16 vCPUs (AMD EPYC, Intel Xeon).", "r²SCAN response to a field in VASP, 4 runs (97 to 99 atoms): 884 to 2,112 s each on 16 vCPUs (AMD EPYC, Intel Xeon).", "r²SCAN+rVV10 force constants in VASP, 4 runs (97 to 99 atoms): 422 to 762 s each on 16 vCPUs (AMD EPYC, Intel Xeon).", "r²SCAN+rVV10 elastic constants in VASP, 6 runs (97 to 99 atoms): 545 to 1,176 s each on 16 vCPUs (AMD EPYC, Intel Xeon).", "HSE06 levels in VASP, 4 runs (97 to 99 atoms): 128 to 179 s each on 16 vCPUs (AMD EPYC, Intel Xeon).", "r²SCAN optical spectrum in VASP, 4 runs (97 to 99 atoms): 597 to 757 s each on 16 vCPUs (AMD EPYC, Intel Xeon)."]}